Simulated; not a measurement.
{"material": "amorphous Si₅₀La₂₁B₁₉Ge₁₀ oxide", "nominal_atomic_percent": {"B": 6.79, "Ge": 3.57, "La": 7.5, "O": 64.29, "Si": 17.86}, "how_its_cells_were_made": "The learned potential PET-MAD-S 1.6 cooled 6 melts of about 98 atoms (starting temperature 4100 to 4500 K) at 110 to 120 K/ps, with its pressure corrected to DFT's, to 45% of their starting temperature, and then to 300 K in a few ps. VASP, in r²SCAN+rVV10 without spin, then relaxed each glass's atoms and volume at 0 K. Springs kept the hot anions from pairing. So fast a quench leaves more disorder than a real glass has, and the composition may really crystallise or unmix.", "cell": "Number 6 of 6. One cell's values scatter about the glass's.", "atoms_in_the_cell": {"B": 7, "Ge": 3, "La": 7, "O": 63, "Si": 18}, "structure": {"method": "A learned potential's quench, last relaxed in r²SCAN+rVV10 by our DFT code.", "cubic_cell_side_angstrom": 11.107, "positions_angstrom": {"B": [[6.56, 9.39, 7.91], [10.6, 7.27, 8.44], [0.16, 11.07, 8.44], [8.86, 10.19, 2.1], [9.32, 4.5, 1.09], [7.38, 4.02, 10.9], [6.28, 10.21, 4.91]], "Ge": [[5.65, 2.42, 1.59], [3.52, 2.15, 9.08], [2.18, 6.53, 8.24]], "La": [[9.19, 9.52, 5.92], [5.28, 5.0, 5.31], [8.81, 10.06, 9.84], [0.14, 0.01, 3.03], [2.05, 7.34, 4.56], [7.03, 1.78, 7.54], [8.01, 6.51, 8.97]], "O": [[2.7, 0.38, 5.6], [5.06, 5.83, 9.74], [3.06, 0.28, 3.01], [6.8, 2.98, 5.37], [10.54, 3.95, 0.85], [7.0, 8.6, 8.92], [3.69, 7.86, 10.76], [2.26, 5.22, 7.01], [5.05, 1.2, 0.52], [10.1, 3.03, 5.51], [5.4, 9.13, 7.21], [8.53, 4.76, 11.07], [0.32, 3.52, 7.7], [9.19, 10.26, 3.44], [9.77, 10.64, 1.19], [3.25, 5.31, 3.59], [4.88, 1.04, 8.93], [0.2, 2.72, 3.17], [1.92, 4.0, 1.65], [6.6, 1.71, 2.87], [0.66, 1.67, 0.94], [4.23, 7.19, 5.49], [4.2, 9.4, 1.68], [9.81, 5.35, 6.64], [5.19, 10.03, 10.44], [1.92, 10.58, 0.8], [1.59, 3.31, 5.38], [10.26, 6.22, 9.19], [8.9, 4.69, 2.35], [0.81, 7.54, 8.01], [7.97, 7.1, 2.31], [6.08, 6.51, 7.11], [0.18, 10.72, 5.32], [8.51, 5.96, 4.56], [8.56, 7.91, 10.95], [10.58, 7.55, 5.19], [10.02, 11.0, 7.95], [5.33, 3.81, 7.64], [7.67, 9.64, 1.64], [7.18, 0.73, 10.02], [0.02, 5.17, 4.35], [7.06, 9.17, 5.02], [3.81, 5.61, 0.98], [6.84, 0.42, 5.17], [9.62, 8.19, 8.04], [2.42, 1.45, 10.17], [2.79, 2.61, 7.6], [4.34, 3.31, 2.23], [6.84, 4.06, 9.65], [3.63, 7.43, 8.01], [4.63, 1.77, 4.61], [6.88, 3.36, 0.84], [4.92, 10.26, 4.53], [8.77, 3.17, 7.85], [1.32, 10.96, 7.75], [4.2, 3.47, 9.98], [2.07, 8.99, 6.01], [0.23, 0.05, 9.88], [1.78, 9.13, 2.92], [2.38, 5.79, 9.82], [6.37, 5.16, 3.32], [6.05, 7.84, 0.67], [7.37, 10.48, 7.61]], "Si": [[1.31, 0.63, 10.94], [0.2, 3.56, 4.57], [0.59, 3.15, 1.6], [7.83, 5.71, 3.1], [4.82, 8.8, 0.31], [9.96, 3.75, 7.01], [5.64, 0.46, 10.31], [3.73, 6.25, 10.62], [2.8, 10.04, 2.08], [6.27, 1.79, 4.45], [9.99, 6.08, 5.18], [3.36, 4.61, 2.17], [7.6, 8.09, 1.11], [4.87, 7.6, 6.94], [1.75, 3.66, 6.97], [5.3, 4.34, 9.13], [1.55, 10.48, 6.18], [3.83, 0.36, 4.47]]}}, "density": {"method": "The volume that VASP's r²SCAN+rVV10 gave after the learned potential's quench.", "known_error": "It was 4% from the measured density (root mean square) in 45 oxide glasses and dense films.", "g_per_cm3": 3.37}, "thermal_conductivity": {"method": "Calculated by the harmonic theory of Allen and Feldman, in r²SCAN+rVV10 without spin, by our plane-wave PAW DFT code. That relaxed the cell's atoms again at its volume, to 0.003 eV/Å, and found its force constants by perturbation theory, at 500 eV and Γ. They were interpolated to 4×4×4 wavevectors, with the long-ranged forces of the Born charges. A mode's diffusivity sums its couplings to the others by the heat flux, and we gave that sum's delta function a Gaussian's standard deviation of 1.4 meV, which is four spacings of the lower half of the modes. The modes have Bose–Einstein statistics, and the structure is frozen at every temperature. Anharmonicity, the long free paths of sound waves, any electrons' heat and a film's interfaces are left out.", "known_error": "It usually reads low, and it failed its check on films. For about 55 bulk oxide glasses at room temperature, it gave a median 0.8 of the measured value, and 0.65 to 1.1 for eight in ten. About a quarter of those were measured as diffusivities, which we multiplied by our own heat capacities. For 19 oxide and nitride films the median was 0.8 too, but that range was 0.5 to 1.6, and it predicted the changes between one laboratory's films no better than assuming none. In–Zn and In–Ga–Zn oxides read 0.45 to 0.75, and no oxide of Hf or Zr could be checked. Other temperatures are nearly unchecked, and the cold values can be much lower still, as Si₃N₄'s was at 100 K.", "cautions": ["Some of these results are doubtful; see the notes after them."], "at_300_k_w_per_m_k": 0.614, "along_x_y_and_z_at_300_k_w_per_m_k": [0.613, 0.569, 0.661], "by_temperature_w_per_m_k": {"100 K": 0.357, "150 K": 0.461, "200 K": 0.53, "250 K": 0.578, "300 K": 0.614, "400 K": 0.664, "500 K": 0.696, "600 K": 0.717}, "notes_on_the_results": {"cautions": ["In this cell, some interpolated modes away from Γ are imaginary, and are left out."]}}, "dielectric_response": {"method": "Perturbation theory in r²SCAN+rVV10 by our DFT code, on a shifted 2×2×2 mesh, with the ions' part from the harmonic modes at Γ. One soft mode can dominate that part in a cell.", "known_error": "These weren't themselves checked against measurements. In 356 oxide cells both constants were a median 2% above those of a method in VASP, whose static constant erred by about 25% against measured oxides. That one was 1.6 to 1.8 times too high for five of nine films with much La or Zr, and only 0.4 to 0.6 of the four highest measured constants, those of Nb₂O₅, SrTa₂O₆, LaLuO₃ and a bismuth borate.", "electronic_dielectric_constant": 2.66, "static_dielectric_constant": 7.24, "mean_born_charges_e": {"B": 2.17, "Ge": 3.41, "La": 3.83, "O": -1.76, "Si": 3.26}}, "run_times": ["r²SCAN+rVV10 relaxation, perturbation theory with a field and Allen–Feldman sums in our DFT code (98 atoms): 445 s on 16 vCPUs (AMD EPYC)."]}